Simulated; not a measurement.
{"formula": "ScRh", "space_group": "Pm-3m", "property": "relaxed structure and ground state", "method": {"name": "PBE", "program": "dft", "in_general": "The crystal is relaxed with density functional theory in a plane-wave PAW code, using PBE, a GGA functional, with spin. DFT starts from a learned potential's guess (PET-MAD or PET-OMat) where that lies near the starting structure, and from the starting structure too where the guess goes far. A few collinear magnetic orders are tried wherever a moment survives, and the relaxation keeps the starting symmetry unless such an order lowers it. All this is at 0 K, for perfectly ordered crystals, without zero-point energy, spin–orbit coupling, a Hubbard U or long-range dispersion forces."}, "structure": {"cell": {"a": 3.229}, "sites": [["Sc", "1a", 0, 0, 0], ["Rh", "1b", 0.5, 0.5, 0.5]], "relaxed_in": "PBE", "starting_structure": "a measured one from the Crystallography Open Database", "before_relaxation": {"space_group": "Pm-3m", "cell": {"a": 3.204}, "sites": [["Sc", "1a", 0, 0, 0], ["Rh", "1b", 0.5, 0.5, 0.5]]}}, "values": {"volume_Å3_per_atom": 16.83, "density_g_per_cm3": 7.29, "formation_energy_eV_per_atom": -1.008, "band_gap_eV": 0.0, "magnetic_order": "none"}, "measured": ["Measured at an unlisted temperature: a = 3.204 Å (Dwight et al., Acta Crystallographica 18, 835, 1965; COD 2310892). The relaxed volume is 2.4% larger."], "notes_on_the_results": {"notes": ["Relaxed ScRh: space group Pm-3m, 2 atoms in the primitive cell, 16.83 Å³ per atom, 7.29 g/cm³", "Neighbours: Sc has 8 Rh at 2.80 Å and 6 Sc at 3.23 Å. Rh has 8 Sc at 2.80 Å and 6 Rh at 3.23 Å.", "Formation energy: −1.008 eV per atom, from hcp Sc (space group P6_3/mmc) and fcc Rh (space group Fm-3m).", "Magnetism: no moments. No lower state came from starting with parallel spins.", "Band gap (PBE): none, so it is a metal. The density of states at the Fermi level, averaged over about 0.1 eV, is 0.31 per eV per atom."]}, "run_times": {"this_calculation": ["PBE single point, 4 runs (2 atoms): from 3 s (256 k-points, spin-polarised) to 7 s (1,458 k-points, spin-polarised, light settings) on 4 vCPUs (Intel Xeon), summing to 20 s.", "PBE relaxation, 2 runs (2 atoms): 7 s (2,916 k-points, 5 steps) and 10 s (6,912 k-points, 2 steps) on 4 vCPUs (Intel Xeon).", "PBE single point with band energies (2 atoms, 1,372 k-points, bands at 231 k-points): 4 s on 4 vCPUs (Intel Xeon).", "Together these used 2.7 vCPU-minutes."]}}